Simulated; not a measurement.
{"title": "Selective deposition: a molecule's loss from a full layer of EtOH [ethanol] on bare cubic TaN(100), distorted, by H₂ [hydrogen]", "notation": "A star marks what is bound to the surface. Where an atom or a bond is called the face's, it may be the layer's.", "scope": "Only a few sorts of loss were searched, and “the by-product” is whatever leaves the layer. The co-reactant has to react within the layer. Any that splits elsewhere on the metal and diffuses in is left out. No other isomer of what leaves was searched.", "series": [{"series": "Selective deposition: a molecule's loss from a layer of EtOH [ethanol] on each surface, by H₂ [hydrogen]", "what_changes": "the surface"}, {"series": "Selective deposition: a molecule's loss from a layer of each inhibitor on bare cubic TaN(100), distorted, by H₂ [hydrogen]", "what_changes": "the inhibitor"}, {"series": "Selective deposition: a molecule's loss from a layer of EtOH [ethanol] on bare cubic TaN(100), distorted, by each co-reactant", "what_changes": "the co-reactant"}], "method": {"slab": "The slab was cut from the bulk crystal, with 3 atomic layers. The lowest is held at the bulk's places. The best arrangements from annealing with the learned potential PET-MAD-S were at most 0.01 eV lower in DFT. It carries a layer of C₂H₅O from EtOH, held by O–Ta bonds (EtOH → C₂H₅O* + ½ H₂), with 12 in the cell, or 7.8 per nm². Learned potentials proposed that packing, and it's full by our own criterion. For each sort of loss up to three molecules were tried, from the half that the potential finds better held (or the nearest pairs, for a disulfide), and the easiest is given. A weaker one may go sooner, and the last ones later. For this record DFT relaxed all but the 32 held atoms of the slab's 192 (Ta₄₈C₂₄H₆₀N₄₈O₁₂), in a periodic cell of 12.41 by 12.41 Å at 90° (1.54 nm²) that is 25 Å high.", "dft": "Plane-wave PAW DFT, with a cutoff of 540 eV (around which the plane waves fade out), a 3×3 mesh of k-points centred on Γ, Gaussian smearing of 0.2 eV and a dipole correction. Each gas is one molecule in a box, at the same cutoff. Structures were converged on r²SCAN+rVV10's own forces, to 0.03 eV/Å unless a doubt says otherwise, by our optimiser, in which a learned potential only chooses the next point. Each energy is then a single point with a search for lower electronic states, magnetic ones included. The values in optB88-vdW, rev-vdW-DF2 and RPBE are such single points on r²SCAN+rVV10's structures, and not those methods' own minima or saddles. RPBE has no dispersion term, so can put a state that dispersion binds, as it does a large adsorbed molecule, far too high.", "search_for_poses": "The bound state is the lowest unreacted one that the searches for reactions met, so only places near the reacting sites were tried.", "search_for_reactions": "The sorts of reaction were chosen by rule, from the molecule's groups and the face's sites. Each was searched with the potential PET-MAD (PET-MAD-S 1.6, learned from r²SCAN without spin), with D3(BJ) added, from many docked starts at a few sites of each kind, by climbing from half-made bonds and by driving them. It would flatten this face, so its forces on the face's atoms were shifted to vanish at DFT's structure. DFT followed the likeliest paths of the likeliest sorts, going by their tops and by how firmly their products are held. A product is its own path's, and a lower one may lie at another site. A saddle has a negative curvature in DFT, and was followed down on both sides. No barrier was searched for between the gas, the bound state and a path's own start. A lower path, or another reaction altogether, may exist.", "warnings": "The optimiser's points go through the program's interface for dynamics, which can warn of a trajectory's energy whenever the search jumps to an unrelated structure. A real change of electronic state at a given structure shows against its single point, and is then listed as a doubt.", "states": "All of these are r²SCAN+rVV10's, unless a key names another method. An atom's number is its place in the cell, and a bonded neighbour is any atom within about 1.3 times the sum of the covalent radii, which at a saddle can be a mere contact. Energies count from the surface before the step, with any arriving gas far away. An imaginary wavenumber is from DFT's curvature along a direction that the optimiser's model gave, so its size is a lower limit. Atoms' moments are Hirshfeld's. Where a molecule has no bound empty level, its LUMO is a state of its box. The dipole is the whole cell's, and is positive where its positive end is on top. Lists of vibrations hold the other atoms still, and so can give a smaller imaginary one. Positions are those of the molecule and the atoms that hold it, with the vacuum along +z."}, "known_errors": ["This method's transition states missed our check against measurements: r²SCAN+rVV10 put 18 of 19, mostly of small molecules on silicon and metals, lower against the gas than experiments do, and was off by 0.38 eV on average (76% of their mean size, or 3.7 decades in a rate at 250 °C), and rev-vdW-DF2 by 0.30 eV (59%). A second check judged r²SCAN+rVV10's mean errors by pass marks that we fixed beforehand. Its measurements are mostly of small molecules, and its desorptions mostly of weakly bound ones, near 200 K. The 55 free-energy barriers to desorption from metals were 22% off, mostly too high, which passes, but is no better than guessing one value for all (rev-vdW-DF2 was 30% off, mostly too low, and misses). Without Au and Ag r²SCAN+rVV10's error is 32%, which would miss. The 31 on bare oxides and graphite were 18% off, which passes (rev-vdW-DF2 was 29% off, and misses). The 20 prefactors of desorption were 1.5 decades off, mostly too high, which only just passes, but is no better than guessing one value for all. The 16 free-energy barriers to a first reaction on metals were 26% off, mostly too low, which misses (rev-vdW-DF2 was 26% off, mostly too low, and misses). The 14 free-energy barriers to a layer's decomposition on metals were 51% off, mostly too high, which misses, and is no better than guessing one value for all (rev-vdW-DF2 was 50% off, and misses). The worst was four times too high, in a perfect layer that left its fragments no free site, and 3 more layers gave no value. The 10 chances that a precursor reacts at a collision were 4.2 decades off, too high in 8, which misses, and is no better than guessing one value for all (rev-vdW-DF2 was 4.0 decades off, too high in 8, and misses). About half of those references are our estimates from the dose that saturates a face, whereas the calculation is for its best site. The 12 chances that H₂ or CH₄ reacts at a collision with a metal were 1.6 decades off, too high in 12, which passes (rev-vdW-DF2 was 1.0 decades off, too high in 10, and passes). The 43 full layers' densities were 27% off, which misses. On metals the outcome was right for 42 of 43 molecules that react on heating, and 18 of 27 that leave whole, which misses. Another 5 of its slowest cases hadn't ended. No rate was checked for a precursor of Mo, Ru or Hf, on a native oxide, or for any precursor on a layer.", "Outside the rates, energies are electronic ones, extrapolated to no smearing, with no zero-point, thermal or entropy terms and no spin–orbit coupling. They hold for this slab and coverage, and the slab's size wasn't varied for this case.", "The layer is one small, perfect patch, and its neighbours' rearranging adds noise to every energy. A molecule beside a gap, a step or an earlier loss may go much sooner. One that has made further bonds to the face or to its neighbours, which this layer leaves out, may go much later.", "These are calculated steps on ideal slabs, and no forecast of whether or where a film grows, even where the methods agree. A rule that we built on such steps called 22 of 50 published cases of selective deposition rightly (44%), where always saying “no selectivity” gets 25.", "The TaN(100) slab isn't in its lowest form. The values here count from the slab as it was prepared, unless they say otherwise. We didn't test whether a state has taken a lower form.", "Our TaN(100) has only three planes, which may be too few. "], "doubts": ["Real cubic TaN has vacancies. This perfect, thin slab distorts, which lifts one top N in four and lowers the energy by about 0.17 eV for each top Ta. That pattern is this cell's, not a measured one, and an adsorbate can change it.", "Some of these results are doubtful; see the notes after them."], "binding": {"reference": "The binding counts from another form of the surface, 0.08 eV above the prepared one in r²SCAN+rVV10, which was met in this search, so that the surface's own rearrangement isn't taken for binding. “The surface alone” below is that form, whose levels and dipole can differ from the prepared one's.", "value": {"quantity": "adsorption energy, which is negative where it binds. With its sign turned it's the barrier to desorption, if none lies in the way of adsorption"}, "held_by": "no bond or hydrogen bond, going by distances", "shortest_distances_Å": {"its H to the face's H": 2.79}, "states": {"the surface alone": {"bonded_neighbours_Å": {"C137": "H141 1.09, H140 1.09, H142 1.09, C138 1.51", "H141": "C137 1.09"}, "bader_charges_e": {"C137": 0.03, "H141": -0.01}, "moments_muB": {"cell": -0.18, "C137": 0.0, "H141": 0.0}, "work_function_eV": 3.06, "dipole_e_Å": 0.41}, "the free molecule": {"bonded_neighbours_Å": {"H193": "H194 0.74", "H194": "H193 0.74"}, "bader_charges_e": {"H193": 0.0, "H194": 0.0}, "homo_lumo_gap_eV": {"r²SCAN+rVV10": 10.91}}, "the bound molecule": {"bonded_neighbours_Å": {"C137": "H141 1.09, H140 1.09, H142 1.09, C138 1.51", "H141": "C137 1.09", "H193": "H194 0.74", "H194": "H193 0.74"}, "bader_charges_e": {"C137": 0.03, "H141": -0.01, "H193": 0.0, "H194": 0.0, "sum over the atoms from the gas": 0.0}, "moments_muB": {"cell": 0.2, "C137": 0.0, "H141": 0.0, "H193": 0.0, "H194": 0.0}, "work_function_eV": 3.06, "dipole_e_Å": 0.41}}, "vibrations": {"method": "r²SCAN+rVV10, harmonic, with imaginary wavenumbers written as negative", "moving_atoms": "H2", "zero_point_energy_less_the_reactants_eV": 0.02, "wavenumbers_per_cm": [4414, 113, 92, 57, 26, -48]}, "positions_Å": "C137 11.06 4.76 14.78; C138 10.29 4.26 13.58; H140 11.08 5.85 14.81; H141 12.08 4.39 14.78; H142 10.57 4.40 15.69; H193 13.48 4.01 17.69; H194 12.84 4.31 17.46"}, "notes_on_the_binding": ["optB88-vdW's values are less sure, since the program warned of the bound molecule (density in vacuum).", "In optB88-vdW the atoms' moments differ much from r²SCAN+rVV10's in the surface alone and the bound molecule.", "rev-vdW-DF2's values are less sure, since the program warned of the bound molecule (density in vacuum).", "In rev-vdW-DF2 the atoms' moments differ much from r²SCAN+rVV10's in the surface alone and the bound molecule.", "RPBE's values are less sure, since the program warned of the bound molecule (density in vacuum)."], "reactions": [{"sort": "the group's replacement by the co-reactant", "equation": "C₂H₅O* + H₂ → EtOH + H*", "reacting_bonds": {"where_the_path's_search_began": "at a Ta atom bonded to five N, for the third molecule that was tried", "bonds_to_form": ["H194–O179"], "bonds_to_break": ["H193–H194"], "pairs_that_the_search_drew_together": ["H193–Ta67"], "bonds_free_to_break_or_stay": ["O179–Ta66"]}, "outcome": "One saddle was found on the path.", "doubts": ["Some of these results are doubtful; see the notes after them."], "reference": "Its energies count from another form of the surface, 0.08 eV above the prepared one in r²SCAN+rVV10.", "values": [{"quantity": "barrier, from the bound molecule to the highest saddle"}, {"quantity": "energy of the highest saddle, from the reactants apart", "eV": {"optB88-vdW": 0.47, "rev-vdW-DF2": 0.42, "RPBE": 0.77}}, {"quantity": "reaction energy with all the products on the surface, from the reactants apart", "eV": {"r²SCAN+rVV10": 0.17, "optB88-vdW": 0.25, "rev-vdW-DF2": 0.21, "RPBE": 0.5}, "agreement": "The slab's 3 methods with dispersion agree on the sign, and span 0.08 eV, or 47% of r²SCAN+rVV10's value. RPBE, without dispersion, has the same sign as r²SCAN+rVV10."}, {"quantity": "reaction energy with the by-product in the gas, from the reactants apart", "eV": {"r²SCAN+rVV10": 1.14, "optB88-vdW": 1.12, "rev-vdW-DF2": 1.02, "RPBE": -0.52}, "agreement": "The slab's 3 methods with dispersion agree on the sign, and span 0.12 eV, or 11% of r²SCAN+rVV10's value. RPBE, without dispersion, has the opposite sign to r²SCAN+rVV10."}, {"quantity": "desorption energy of the by-product, which includes the surface's relaxation afterwards, with no barrier searched for"}], "notes": ["The path was built on another form of the surface, to which the potential relaxed it. In DFT that lies 0.08 eV above the prepared one, whose place it takes as the reference.", "optB88-vdW's values are less sure, since the program warned of the adsorbed complex (density in vacuum).", "In optB88-vdW the atoms' moments differ much from r²SCAN+rVV10's in the surface before the step, the saddle, the path's end, the adsorbed complex and the surface after the step.", "rev-vdW-DF2's values are less sure, since the program warned of the adsorbed complex (density in vacuum).", "In rev-vdW-DF2 the atoms' moments differ much from r²SCAN+rVV10's in the surface before the step, the saddle, the path's end, the adsorbed complex and the surface after the step.", "RPBE's values are less sure, since the program warned of the adsorbed complex (density in vacuum).", "In RPBE the atoms' moments differ much from r²SCAN+rVV10's in the surface after the step."], "states": [{"state": "the path's start", "is": "a minimum", "energy_eV": 0.14, "lengths_Å": {"H194–O179": 2.4, "H193–H194": 0.78, "H193–Ta67": 2.06, "O179–Ta66": 1.9}, "other_bonds_since_the_reactants": "Ta67–H194 formed"}, {"state": "the saddle", "is": "a saddle", "lengths_Å": {"H194–O179": 1.43, "H193–H194": 0.88, "H193–Ta67": 1.94, "O179–Ta66": 2.04}, "angles_deg": {"H193–H194–O179": 172, "Ta66–O179–H194": 95}, "imaginary_wavenumber_per_cm": 431, "bonded_neighbours_Å": {"Ta66": "O179 2.04, N81 2.15, N82 2.21, N94 2.22, N93 2.24, N50 2.28", "Ta67": "H193 1.94, H194 2.25, N82 2.17, N51 2.20, N83 2.20, N94 2.20, N95 2.28", "O179": "C178 1.42, Ta66 2.04", "H193": "H194 0.88, Ta67 1.94", "H194": "H193 0.88, Ta67 2.25"}, "bader_charges_e": {"Ta66": 2.17, "Ta67": 1.89, "O179": -1.17, "H193": -0.35, "H194": 0.34}, "moments_muB": {"cell": 0.98, "Ta66": 0.0, "Ta67": 0.0, "O179": 0.0, "H193": 0.0, "H194": 0.0}, "work_function_eV": 3.03}, {"state": "the path's end", "is": "a minimum", "energy_eV": 0.17, "lengths_Å": {"H194–O179": 1.02, "H193–H194": 1.35, "H193–Ta67": 1.81, "O179–Ta66": 2.2}, "bonded_neighbours_Å": {"Ta66": "N81 2.16, N82 2.18, N94 2.20, N50 2.22, N93 2.26, O179 2.20", "Ta67": "H193 1.81, N82 2.17, N83 2.17, N94 2.22, N51 2.25, N95 2.26", "O179": "H194 1.02, C178 1.44, Ta66 2.20", "H193": "Ta67 1.81", "H194": "O179 1.02"}, "bader_charges_e": {"Ta66": 2.06, "Ta67": 1.95, "O179": -1.19, "H193": -0.49, "H194": 0.58}, "moments_muB": {"cell": -0.56, "Ta66": -0.01, "Ta67": 0.0, "O179": 0.0, "H193": 0.0, "H194": 0.0}, "work_function_eV": 2.96, "dipole_e_Å": 0.46}, {"state": "the surface after the step", "is": "a minimum", "lengths_Å": {"H193–Ta67": 1.76}, "bonded_neighbours_Å": {"Ta66": "N50 2.12, N94 2.12, N93 2.18, N82 2.21, N81 2.25", "Ta67": "H193 1.76, N94 2.15, N82 2.19, N83 2.20, N95 2.25, N51 2.29", "H193": "Ta67 1.76"}, "bader_charges_e": {"Ta66": 1.91, "Ta67": 1.99, "H193": -0.46}, "moments_muB": {"cell": 1.54, "Ta66": -0.07, "Ta67": -0.01, "H193": 0.0}, "work_function_eV": 3.04, "dipole_e_Å": 0.43}, {"state": "the leaving gas", "is": "a molecule of C₂H₆O", "lengths_Å": {"H194–O179": 0.96}, "bonded_neighbours_Å": {"O179": "H194 0.96, C178 1.43", "H194": "O179 0.96"}, "bader_charges_e": {"O179": -1.11, "H194": 0.56}, "homo_lumo_gap_eV": {"r²SCAN+rVV10": 6.35}}], "vibrations_at_its_top": {"method": "r²SCAN+rVV10, harmonic, with imaginary wavenumbers written as negative", "moving_atoms": "C2H7O2", "zero_point_energy_less_the_reactants_eV": 0.17, "wavenumbers_per_cm": [3133, 3109, 3087, 3059, 3024, 2442, 1543, 1503, 1483, 1472, 1404, 1380, 1329, 1180, 1114, 1097, 1070, 1024, 907, 842, 802, 581, 541, 508, 359, 345, 311, 260, 230, 212, 164, 127, -408]}, "positions_Å": {"the saddle": "N50 4.61 7.57 8.08; N51 4.68 11.05 8.01; Ta66 4.71 7.78 10.34; Ta67 4.66 10.73 10.18; N81 6.16 6.20 10.50; N82 6.29 9.32 10.40; N83 6.16 12.35 10.34; N93 3.11 6.20 10.37; N94 3.05 9.24 10.33; N95 3.12 12.40 10.32; C177 4.73 8.36 14.75; C178 4.04 7.95 13.46; O179 4.84 8.22 12.33; H180 4.07 8.14 15.60; H181 4.92 9.44 14.76; H182 5.67 7.85 14.90; H183 3.81 6.88 13.46; H184 3.10 8.48 13.36; H193 4.59 10.50 12.10; H194 4.74 9.64 12.14", "the surface after the step": "N50 4.67 7.57 8.06; N51 4.64 11.02 8.00; Ta66 4.52 7.80 10.16; Ta67 4.62 10.78 10.28; N81 6.15 6.26 10.36; N82 6.17 9.25 10.42; N83 6.18 12.34 10.31; N93 3.10 6.17 10.35; N94 3.07 9.31 10.54; N95 3.06 12.41 10.32; H193 4.68 10.65 12.03"}, "notes_on_the_results": {"doubts": ["The single point of the surface before the step, whose energy is the one used, lies 0.05 eV below the run that made its structure, so the two are probably in different electronic states.", "The single point of the path's start has a force of 0.25 eV/Å, where the run that made its structure had 0.03. That run had no spin, and the single point has moments.", "The single point of the saddle has a force of 0.26 eV/Å, where the run that made its structure had 0.03. That run had no spin, and the single point has moments.", "The single point of the path's end has a force of 0.25 eV/Å, where the run that made its structure had 0.03. That run had no spin, and the single point has moments.", "The single point of the adsorbed complex, whose energy is the one used, lies 0.05 eV below the run that made its structure, so the two are probably in different electronic states.", "The single point of the surface after the step has a force of 0.25 eV/Å, where the run that made its structure had 0.03. That run had no spin, and the single point has moments.", "The program warned of the electronic state or energy of the surface after the step (changed order)."]}}], "notes_on_the_results": {"doubts": ["The layer is crowded, in that its weakest molecule gains 0.7 eV less than a lone one in r²SCAN+rVV10. Any one molecule's loss can relieve that, so a fast loss may only thin the layer.", "The single point of the surface alone, whose energy is the one used, lies 0.05 eV below the run that made its structure, so the two are probably in different electronic states.", "The single point of the bound molecule, whose energy is the one used, lies 0.05 eV below the run that made its structure, so the two are probably in different electronic states."]}, "run_times": ["r²SCAN+rVV10 relaxation, with the learned potential PET-MAD choosing the steps, 7 runs (185 to 194 atoms): 1,180 to 6,155 s each on 16 vCPUs (AMD EPYC, Intel Xeon).", "r²SCAN+rVV10 single point, with a search for lower electronic states, 9 runs (185 to 194 atoms): 2,385 to 5,477 s each on 32 vCPUs (AMD EPYC, Intel Xeon).", "r²SCAN+rVV10 relaxation of a molecule in the DFT code, with the learned potential PET-MAD choosing the steps, 2 runs (2 to 9 atoms): 13 to 17 s each on 8 vCPUs (AMD EPYC).", "r²SCAN+rVV10 single point of a molecule in the DFT code, with a search for lower electronic states, 2 runs (2 to 9 atoms): 18 to 34 s each on 8 vCPUs (AMD EPYC).", "search for the step's paths with the learned potential PET-MAD and D3(BJ) (194 atoms): 8,055 s on 32 vCPUs (AMD EPYC).", "r²SCAN+rVV10 search for saddles and their ends in the DFT code, with the learned potential PET-MAD choosing the steps (194 atoms): 10,723 s on 16 vCPUs (AMD EPYC).", "anneals by molecular dynamics, and relaxations with a learned potential, and not DFT (185 atoms): 29 s on one shared H100.", "rev-vdW-DF2 single point of a molecule in the DFT code, with a search for lower electronic states, 2 runs (2 to 9 atoms): 10 to 15 s each on 8 vCPUs (AMD EPYC).", "optB88-vdW single point of a molecule in the DFT code, with a search for lower electronic states, 2 runs (2 to 9 atoms): 10 to 16 s each on 8 vCPUs (AMD EPYC).", "RPBE single point of a molecule in the DFT code, with a search for lower electronic states, 2 runs (2 to 9 atoms): 6 to 9 s each on 8 vCPUs (AMD EPYC).", "rev-vdW-DF2 single point, with a search for lower electronic states (192 atoms): 549 s on 32 vCPUs (AMD EPYC).", "optB88-vdW single point, with a search for lower electronic states (192 atoms): 670 s on 32 vCPUs (AMD EPYC).", "RPBE single point, with a search for lower electronic states (192 atoms): 1,920 s on 32 vCPUs (AMD EPYC).", "rev-vdW-DF2 single points on 4 structures in the DFT code, with a search for lower electronic states (194 atoms): 2,920 s on 32 vCPUs (AMD EPYC).", "optB88-vdW single points on 4 structures in the DFT code, with a search for lower electronic states (194 atoms): 2,263 s on 32 vCPUs (AMD EPYC).", "RPBE single points on 4 structures in the DFT code, with a search for lower electronic states (194 atoms): 11,078 s on 32 vCPUs (Intel Xeon).", "r²SCAN+rVV10 force constants by finite differences in the DFT code, 6 runs (185 to 194 atoms): 755 to 12,243 s each on 16 vCPUs (AMD EPYC, Intel Xeon).", "r²SCAN+rVV10 force constants by finite differences in the DFT code, 2 runs (2 to 9 atoms): 25 to 304 s each on 8 vCPUs (AMD EPYC, Intel Xeon)."]}